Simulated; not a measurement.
{"formula": "Gd3SbO7", "space_group": "Cmcm", "property": "altermagnetism and spin splitting", "method": {"name": "r²SCAN", "program": "dft", "known_error": "Its classing of a given order agreed with a second analysis for all 137 antiferromagnets in our tests, and r²SCAN overstated the largest splitting by 40% in the one metal that we set against photoemission (Yang et al., arXiv:2405.12575)."}, "notes": ["These values belong to the calculated collinear order, which may well not be the real one, and another order would have others.", "A mean splitting is over a k-mesh with points where symmetry allows no splitting, which in our tests made it typically 5% too low, and can hide most of a small one.", "The remaining notes are on the crystal's structure and ground state.", "The gap in r²SCAN is typically 20 to 30% too narrow, by our tests.", "r²SCAN can choose the wrong magnetic order, or give one to a crystal that really has none."], "caution": "Some of these results are doubtful; see the notes after them.", "structure": {"cell": {"a": 7.505, "b": 10.64, "c": 7.556}, "sites": [["Gd", "4a", 0, 0, 0], ["Gd", "8g", 0.2343, 0.2659, 0.25], ["Sb", "4b", 0, 0.5, 0], ["O", "4c", 0, 0.1364, 0.25], ["O", "4c", 0, 0.4351, 0.25], ["O", "4c", 0, 0.8706, 0.25], ["O", "16h", 0.1939, 0.3765, 0.5296]], "relaxed_in": "r²SCAN", "starting_structure": "a calculated one from the Materials Project"}, "values": {"is_altermagnet": true, "largest_spin_moment_within_a_sphere_μB": 6.88, "wave_type": "d", "mean_splitting_in_the_top_1_eV_of_filled_states_eV": 0.008, "mean_splitting_in_the_bottom_1_eV_of_empty_states_eV": 0.003, "largest_splitting_in_those_filled_states_eV": 0.055, "is_clearly_below_other_sorts_of_order": false, "best_other_order_less_best_altermagnet_meV_per_magnetic_atom": 0.0}, "ground_state": {"method": "r²SCAN", "program": "dft", "energy_above_hull_meV_per_atom": 0, "magnetic_order": "antiferromagnetic", "kind_of_order_is_decided_in_this_method": false}, "notes_on_the_results": {"notes": ["In the calculated order, spins are opposed in all of the Gd2–Gd2 pairs at 3.52 Å and in half of the Gd1–Gd2 pairs at 3.71 Å. An element's sites are numbered as they come in the structure. The real crystal's pattern can be another.", "It is an altermagnet, of d-wave type. No translation or inversion takes one spin's atoms to the other's, but a twofold rotation does. So the two spins' bands are split, with a sign that changes across two surfaces through Γ. Of the orders that were searched, the best that isn't an altermagnet lies within 0.5 meV per Gd of it, which is too close to rank. That compares the best order of each sort on the structure and k-points of the search's rougher runs, and so leaves out what each gains by relaxing. The two oppose about the same shares of the near pairs of spins, so a list of orders by those shares may show them as one. An order that alternates from cell to cell is no altermagnet. For each of the 5 distinct ways to double the cell, the one that is most like this order was also run, with no atom moved from this order's own relaxed structure. The lowest of those, which alternates across the (010) planes, lies within 0.5 meV per Gd of it, which is too close to rank. The energy that is given for the best other order counts the lowest of the doubled cells too.", "The splittings leave out spin–orbit coupling, and are between each band and the same band of the other spin at its k-point. The largest splitting found in the top 1 eV of the filled states is 0.055 eV, between −1.05 and −0.99 eV from the valence top, at a point near k = (0.25, 0.67, 0.25). Bands are paired in order of energy, which understates a splitting where they cross. Here k is in the reciprocal axes of the conventional cell.", "The remaining notes are on the crystal's structure and ground state.", "The magnetic order is undecided, since the lowest states are too close to rank with confidence."]}, "run_times": {"this_property": ["r²SCAN single point, 6 runs (spin-polarised): from 25 s (22 atoms, 64 k-points) to 51 s (44 atoms, 32 k-points) on 16 vCPUs (AMD EPYC), summing to 3.8 min."]}}